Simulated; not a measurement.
{"formula": "LaU2O7", "space_group": "P2_1/m", "property": "refractive index and optical absorption", "method": {"name": "r²SCAN+U by independent particles, moved to HSE06's gap, without excitons, local fields, phonons or spin–orbit coupling", "program": "dft", "known_error": "We have no test on magnets, and in our tests on 54 other crystals with direct gaps over 1.2 eV, it missed the refractive index measured below the gap by 3% on average."}, "notes": ["Spin–orbit coupling, which is left out, splits a partly filled f shell, and may change the gap and this spectrum markedly.", "The onsets share the error of HSE06's gap. We have no test on such magnets, and in our tests on four magnetic dioxides of actinides HSE06 missed the measured gap by 0.3 eV on average.", "The remaining notes are on the crystal's structure and ground state.", "The ground state's moments on uranium are the spins alone, without the orbital moments that spin–orbit coupling brings. The real moments on uranium, and their order, may be quite different, or they may vanish.", "In our tests on UO₂, CeO₂ and CeF₃, the gap in r²SCAN+U was about 1 to 3 eV too narrow (against the measured gaps in Chen and Kaltsoyannis, J. Phys. Chem. C 126, 11426, 2022; Lukens et al., Chemical Science, 2023; and Itoh et al., Journal of Luminescence, 2009).", "With spin–orbit coupling a gap in r²SCAN+U is usually too narrow, so it needn't be nearer the real one than the gap without.", "r²SCAN+U can choose the wrong magnetic order, or give one to a crystal that really has none.", "With a U, an order of the f orbitals can distort a crystal far more than it really does."], "values": {"refractive_index_at_long_wavelengths": 2.42, "electronic_permittivity": 5.84, "refractive_index_at_589_nm": 2.63, "refractive_index_at_589_nm_by_polarisation": {"perpendicular to the ab plane": 2.47, "along a": 2.67, "along b": 2.73}, "birefringence_at_long_wavelengths": 0.116, "birefringence_at_589_nm": 0.259, "abbe_number": null, "onset_of_direct_absorption_at_1_per_μm_eV": 2.33, "onset_above_band_gap_eV": 0.29, "onset_of_direct_absorption_at_10_per_μm_eV": 2.49, "direct_absorption_at_589_nm_per_μm": 0, "efficiency_of_an_ideal_solar_cell_0.5_μm_thick_by_direct_absorption_percent": 13.8}, "structure": {"cell": {"a": 6.836, "b": 3.816, "c": 10.65, "beta": 101.46}, "sites": [["La", "2e", 0.2486, 0.25, 0.0002], ["U", "2e", 0.6788, 0.25, 0.3015], ["U", "2e", 0.8196, 0.25, 0.6968], ["O", "2e", 0.0204, 0.25, 0.3334], ["O", "2e", 0.1837, 0.25, 0.7613], ["O", "2e", 0.334, 0.25, 0.2451], ["O", "2e", 0.4641, 0.25, 0.6553], ["O", "2e", 0.6089, 0.25, 0.0982], ["O", "2e", 0.7549, 0.25, 0.4938], ["O", "2e", 0.8881, 0.25, 0.9039]], "relaxed_in": "r²SCAN+U (U = 1 eV on uranium)", "starting_structure": "a calculated one from the Alexandria database"}, "ground_state": {"method": "r²SCAN+U", "program": "dft", "energy_above_hull_meV_per_atom": 49, "magnetic_order": "ferromagnetic"}, "notes_on_the_results": {"notes": ["Every transition is moved up by 1.11 eV, which makes the least direct gap 2.20 eV, as in HSE06. The band gap in HSE06 is 2.04 eV, and without phonons nothing is absorbed between the two.", "The transition across r²SCAN+U's least direct gap, at Γ, is forbidden or nearly so: its Kane energy 2|p|²/m is under 0.01 eV. No transition at that point up to 3.0 eV higher has a mean Kane energy of 1 eV.", "Some polarisation reaches 1 per μm at 2.29 eV, and at 2.48 eV all of them do, a spread of 0.19 eV. The first polarisation lies along b and the last nearly perpendicular to the ab plane, 90° apart.", "Up to 9 eV, the mean ε₂, smoothed by 0.1 eV, has peaks of 2.1 at 2.5 eV, 6.1 at 4.4 eV and 4.4 at 8.1 eV.", "The mean index rises by 0.1522 from 656 to 486 nm, for an Abbe number of 10.7, which doesn't count, since the crystal absorbs at or near those wavelengths.", "Sunlight (AM1.5G) offers 13.7 mA/cm² above the band gap of 2.04 eV, of which a film 500 nm thick on a mirror, with no reflection at its front, absorbs 8.7 by direct transitions. With only the radiative loss of a perfect absorber with that gap, a film's efficiency would be 13.8%. That is as uncertain as the absorption near the edge.", "The shift exceeds the gap that it corrects, so the strength of the absorption near the edge is uncertain. Where that absorption is strong, the index is uncertain too, even at long wavelengths. In a magnet one shift for all transitions is crude, and those within an ion's own shell, which colour many such crystals, are missing. With uranium, spin–orbit coupling could lower the edge by anything from almost nothing to about 1.2 eV, and no value from this spectrum is corrected for that. If p, d or f levels of uranium form a band edge, spin–orbit coupling mixes them, which can brighten a weak or forbidden transition, though not one that parity forbids, and can shrink the spread between polarisations. r²SCAN+U misplaces the f levels of La and uranium, so the transitions from or to them are unreliable.", "The remaining notes are on the crystal's structure and ground state.", "The crystal's relaxation began in space group R-3m with 10 atoms in the primitive cell, and didn't keep that symmetry."]}, "run_times": {"this_property": ["HSE06 single point with band energies, 2 runs (20 atoms, 30 k-points, bands at 8 k-points, spin-polarised): 6.7 to 13 min each on 16 vCPUs (AMD EPYC).", "PBEsol+U single point, 2 runs (20 atoms, 12 k-points, spin-polarised): 24 to 90 s each on 4 vCPUs (AMD EPYC).", "PBEsol+U search for the lowest filling of the orbitals (20 atoms, 12 k-points, spin-polarised, light settings): 3.0 min on 4 vCPUs (AMD EPYC).", "r²SCAN+U single point with independent-particle optics, 2 runs (20 atoms, 150 k-points, spin-polarised): 3.1 min (1 k-point for the optics, 98 empty bands) and 27 min (132 empty bands, k·p interpolation between the k-points) on 16 vCPUs (Intel Xeon).", "Together these used 14 vCPU-hours."]}}